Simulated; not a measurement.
{"formula": "Y2CuGa", "space_group": "P4/mmm", "property": "optical response and colour of a metal", "method": {"name": "r²SCAN", "program": "dft", "known_error": "In our tests on 21 metals, its reflectance near 633 nm missed the measured one by 4 percentage points in the median, but by 19 to 28 in copper, TiN and AuAl₂, and in an earlier test by 38 in VN."}, "notes": ["The spectrum is that of independent particles, without local fields or spin–orbit coupling. The free electrons' damping isn't calculated, but taken as 0.1 eV. The transitions between bands are smeared by 0.1 eV, and their lifetimes, which would smooth peaks and dips, are left out.", "A reflectance is a flat surface's at normal incidence, and the colour is that of its mirror reflection in daylight. They and ε are means over polarisations. The film is free-standing and has that mean ε, and the sunlight is AM1.5G. The sphere is far smaller than the wavelength, and a value for a range is a mean over photon energy. The dip is the lowest clear local minimum from 390 to 750 nm, and its place is only rough.", "r²SCAN puts the filled d bands of Cu too high, so any transitions from them begin too low, in a true metal by some tenths of an eV.", "The lowest plasmon is taken as the first energy at which ε₁ rises through zero with an ε₂ under 2, or under 5 if that zero is sharp. The strongest peak of energy loss can lie far higher. Over 8 eV ε₁ often grazes zero, so the plasmon can be many eV wide, and another zero could have counted. Its energy hasn't been tested against measurement."], "values": {"unscreened_plasma_energy_of_free_electrons_eV": 3.99, "least_unscreened_plasma_energy_over_polarisations_eV": 3.88, "polarisation_of_plasmon_and_onset": "none, as they are those of the mean ε", "lowest_plasmon_eV": 13.18, "interband_onset_eV": null, "reflectance_percent": {"450 nm": 49, "550 nm": 50, "633 nm": 55, "650 nm": 56}, "permittivity_at_633_nm": {"ε1": -2.5, "ε2": 19}, "dip_in_reflectance": {"wavelength_nm": 420, "reflectance_percent": 46}, "interband_ε2": {"0.5 eV": 22, "0.75 eV": 20, "1 eV": 22, "1.25 eV": 25, "1.5 eV": 28, "2 eV": 18, "3 eV": 13, "5 eV": 7.5}, "plasmonic_quality_−ε1/ε2_at_633_nm": 0.13, "colour_CIELAB": {"L*": 77, "a*": 3, "b*": 2, "C*": 4}, "sunlight_absorbed_by_an_opaque_piece_percent": 45, "daylight_through_a_10_nm_film_percent": 28, "width_of_hyperbolic_range_eV": 0.0, "absorption_of_a_small_sphere_in_water_um2_per_um3": {"400 to 700 nm": 17, "700 to 1350 nm": 5.1}, "mean_interband_ε2_from_800_to_2500_nm": 23}, "structure": {"cell": {"a": 3.491, "c": 7.175}, "sites": [["Y", "2g", 0, 0, 0.2406], ["Cu", "1c", 0.5, 0.5, 0], ["Ga", "1d", 0.5, 0.5, 0.5]], "relaxed_in": "r²SCAN", "starting_structure": "a calculated one from the Alexandria database"}, "ground_state": {"method": "r²SCAN", "program": "dft", "energy_above_hull_meV_per_atom": 60, "magnetic_order": "none"}, "notes_on_the_results": {"notes": ["The free electrons' plasma energy is 3.99 eV (4.1 across c and 3.9 along c). The mean ε₁ first rises through zero at 0.82 eV, but with an ε₂ of 23 that is too damped to count as a plasmon. The lowest zero that is sharp, or has little loss, is the plasmon at 13.18 eV.", "Up to 8 eV, the mean ε₂ of the transitions between bands has a local peak of 28 at 1.4 eV. It is already over 1 at 0.3 eV, the lowest energy that is looked at, so no onset is given. A clear window, in which it stays under 1 just above the plasmon, is looked for only where the plasmon lies under 5 eV.", "At 633 nm, by axis, ε is −4.1 + 18i across c and 0.79 + 19i along c. Depending on the polarisation, it reflects 57% across c and 52% along c, a contrast of 5 points.", "The absorption of a small sphere of it in water has no strong, clear peak between 0.5 and 5 eV, but rises to 70 μm² per μm³ by 5 eV. The sphere's plasmon needs ε₁ near −3.5 and a small ε₂.", "From 1.56 eV to 2.55 eV, ε₁ is negative for one polarisation and positive for another, and that is the widest of several such stretches. But to count as hyperbolic it has to be larger in size than ε₂ in both, and no such range is 0.05 eV wide. Within that stretch it comes nearest at 2.20 eV, where ε is −2.3 + 15i across c and 2.5 + 16i along c.", "The remaining notes are on the crystal's structure and ground state.", "Another structure of this formula, one built by analogy with a form of Pm₂CuGa, in space group Fm-3m, lies 17 meV per atom below the crystal."]}, "run_times": {"this_property": ["r²SCAN single point with independent-particle optics (4 atoms, 648 k-points, 324-point k-mesh for the optics, 65 bands, k·p interpolation between the k-points): 41 s on 4 vCPUs (Intel Xeon)."]}}